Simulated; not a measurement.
{"formula": "ThCo2GeC", "space_group": "Cmcm", "property": "plasma frequency and Fermi velocity", "method": {"name": "r²SCAN", "program": "The DFT code and BoltzTraP2 26.3.1", "known_error": "In our tests on 28 metals, its plasma frequencies missed the measured ones by 13% in the median and were mostly too high, most of all in the magnets Fe and FeSn, at 1.7 and 2.6 times the measured."}, "notes": ["BoltzTraP2 interpolated the bands from 3920 irreducible k-points. The sums over the Fermi surface are at 300 K, without spin–orbit coupling, averaged over magnetic domains. The plasma frequency is Drude's, unscreened. All electrons are taken to have one mean free path λ, which isn't calculated. Correlations that make electrons heavier are left out.", "These are the figures of the magnetic order that is given, and can change much with that order.", "The remaining notes are on the crystal's structure and ground state.", "r²SCAN puts the magnetic metals Cr, Fe and Co too low in energy beside many of their compounds, so one that has been made can seem unstable, most of all where that element is among its competing phases.", "r²SCAN can give a metal moments that are too large, or that the real one lacks, and can choose the wrong order."], "caution": "The crystal's structure or ground state is in some doubt; see the notes after the results.", "values": {"plasma_frequency_eV": 1.89, "rms_fermi_velocity_1e5_m_per_s": 1.88, "resistivity_times_mean_free_path_1e-16_ohm_m2": 29.5, "lowest_plasma_frequency_eV": 1.69, "highest_plasma_frequency_eV": 2.23, "resistivity_times_mean_free_path_along_best_axis_1e-16_ohm_m2": 22.6, "resistivity_times_mean_free_path_along_worst_axis_1e-16_ohm_m2": 35.9}, "structure": {"cell": {"a": 3.904, "b": 10.958, "c": 6.843}, "sites": [["Th", "4c", 0, 0.4404, 0.25], ["Co", "8f", 0, 0.1592, 0.056], ["Ge", "4c", 0, 0.7226, 0.25], ["C", "4a", 0, 0, 0]], "relaxed_in": "r²SCAN", "starting_structure": "a calculated one from the Alexandria database"}, "ground_state": {"method": "r²SCAN", "program": "dft", "energy_above_hull_meV_per_atom": 40, "magnetic_order": "antiferromagnetic"}, "notes_on_the_results": {"notes": ["The plasma frequency is 2.23 eV along b, 1.70 along c and 1.69 along a, with a root mean square of 1.89. On their own k-mesh, these sums have 0.56 states per eV and atom at the Fermi level.", "The resistivity times λ is 22.6 × 10⁻¹⁶ Ω m² along b, 33.8 along c and 35.9 along a, with a harmonic mean of 29.5.", "The remaining notes are on the crystal's structure and ground state.", "In its magnetic order, a distortion strains the crystal by up to 0.2%, which is averaged out in the structure that is given."]}, "run_times": {"this_property": ["r²SCAN single point with band energies, 22 runs (20 atoms, 336 k-points, spin-polarised): from 71 s to 7.7 min (both of those: bands at 364 k-points) on 16 vCPUs, summing to 52 min.", "BoltzTraP2, band interpolation and Boltzmann transport, 4 runs (20 atoms, 20 bands): from 5 s (90 irreducible k-points) to 12 s (1,456 irreducible k-points) on 4 vCPUs (AMD EPYC), summing to 31 s.", "BoltzTraP2, band interpolation and Boltzmann transport (20 atoms, 20 bands, 3,920 irreducible k-points): 49 s on 32 vCPUs (AMD EPYC).", "Together these used 14 vCPU-hours."]}}